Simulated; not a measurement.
{"formula": "AlCrS3", "space_group": "Cmc2_1", "property": "band gap and magnetic moments under pressure", "method": {"name": "r²SCAN+rVV10, from cells of slightly less and more volume with the shape and atoms relaxed, at 0 K", "program": "dft", "known_error": "In our tests of r²SCAN on nine mostly stiff crystals without moments, the gap's dE/d ln V was on average 1.0 eV from the measured one and its dE/dP 7 meV per GPa, though a soft crystal's error per GPa can be many times that, and those tests say nothing of a magnet's slopes."}, "notes": ["Its molecules, chains or layers are only weakly bound to one another, so the modulus, and any slope per GPa, is rough.", "The remaining notes are on the crystal's structure and ground state.", "Without a U, the gap in r²SCAN+rVV10 of a compound with moments on an open d shell can be several times too narrow.", "r²SCAN+rVV10 can choose the wrong magnetic order, or give one to a crystal that really has none."], "caution": "Some of these results are doubtful; see the notes after them.", "values": {"gap_slope_with_pressure_meV_per_GPa": -47.4, "gap_slope_with_log_volume_eV": 1.79, "least_direct_gap_slope_with_log_volume_eV": -0.14, "log_moment_slope_with_log_volume": 0.16, "hydrostatic_bulk_modulus_GPa": 37.7}, "structure": {"cell": {"a": 3.596, "b": 18.402, "c": 5.832}, "sites": [["Al", "4a", 0, 0.1182, 0], ["Cr", "4a", 0, 0.3282, 0.0683], ["S", "4a", 0, 0.1111, 0.3778], ["S", "4a", 0, 0.2253, 0.8021], ["S", "4a", 0, 0.4324, 0.3334]], "relaxed_in": "r²SCAN+rVV10", "starting_structure": "a calculated one from the Alexandria database"}, "ground_state": {"method": "r²SCAN+rVV10", "program": "dft", "energy_above_hull_meV_per_atom": 13, "band_gap_eV": 1.48, "magnetic_order": "ferromagnetic"}, "notes_on_the_results": {"notes": ["With 2% less and more volume (steps of 0.02 in ln V), and the shape and atoms relaxed, in the same magnetic order, the pressure changes by +0.85 and −0.66 GPa, which is a bulk modulus of 37.7 GPa. Each 1% of volume changes a by 0.12%, b by 0.75% and c by 0.13%.", "The r²SCAN+rVV10 gap changes by −40 meV when squeezed and by +32 meV when stretched, so dE/d ln V is 1.79 eV and dE/dP is −47.4 meV per GPa.", "The least direct gap changes by +3 meV when squeezed and by −2 meV when stretched, so its dE/d ln V is −0.14 eV and its dE/dP is 3.7 meV per GPa.", "The integral of the spin density's size, which is 0.69 μB per atom, changes by −0.33% when squeezed and by +0.29% when stretched, so d ln m/d ln V is 0.16. The net moment doesn't change.", "A slope of under 1 eV in the volume is within the method's error, so even its sign is unsure.", "The remaining notes are on the crystal's structure and ground state.", "The crystal lies 13 meV per atom above another structure of this formula, one built by analogy with a form of GaCrSe₃, in space group Pnma."]}, "run_times": {"this_property": ["r²SCAN+rVV10 relaxation in a fixed cell, 6 runs (10 atoms, 240 k-points, spin-polarised): from 14 s (1 step) to 31 s (5 steps) on 16 vCPUs (AMD EPYC), summing to 2.4 min.", "r²SCAN+rVV10 single point with band energies, 3 runs (10 atoms, 240 k-points, spin-polarised): from 16 s (bands at 69 k-points) to 20 s (bands at 68 k-points) on 16 vCPUs (AMD EPYC), summing to 54 s.", "Together these used 53 vCPU-minutes."]}}